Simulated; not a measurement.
{"step": "CH2NH* → CH2* + NH*", "face": "TiSi(210)", "about": "Part of a network of reactions for the thermal atomic layer deposition of TiSi on itself. The slab was cut from the crystal at rev-vdW-DF2's lattice (a = 6.520, b = 3.632, c = 4.994 Å), and is 8.2 Å thick, with its lowest 56% of atoms held and Si outermost. In rev-vdW-DF2 it had the lowest surface energy of 38 endings of 9 low-index faces that aren't polar, each in its smallest cell, at chemical potentials midway between those of the film's equilibria with its two neighbouring solids. In rev-vdW-DF2's tests of this slab with Cl, CO and an adatom, a finer k-mesh than the energies' moved an energy of adsorption by up to 0.005 eV (0.3%), a wider cell (where the site was the same) by 0.006 eV (0.4%), and more held layers by 0.03 eV (1.6%), where the percentages are of those energies' mean size.", "method": "Plane-wave PAW DFT in our DFT code. rev-vdW-DF2 made the structures and vibrations, from starts that learned potentials proposed, and r²SCAN+rVV10, optB88-vdW and RPBE are single points on those structures. optB88-vdW is close kin to rev-vdW-DF2, so their agreement shows little, and RPBE has no dispersion, so it binds large fragments too weakly. A star marks what is adsorbed. Each fragment is alone in its cell on a clean face, where a film that grows is crowded and rough. Energies are electronic, with no zero-point energy unless they say so. The slab is Ti32Si32, with its lowest 36 atoms held, in a cell of 0.97 nm² by 25 Å, with a dipole correction. Its k-mesh is 2×2 shifted for structures and 3×3 shifted for energies, which are extrapolated from a Gaussian smearing of 0.2 eV. Each energy had a search for lower electronic states. rev-vdW-DF2's also tested for a magnet, and the other methods have spin only where it found one. Wavenumbers are with the slab held still, so by the reduced mass the stretch of a bond to one of its atoms is too low, by up to about half where that atom is much the lighter. Reactants and products are each at their lowest found, and apart, from runs that aren't among those timed here. Free molecules and solids were relaxed in rev-vdW-DF2 too, in cells and meshes of their own, and each method has one cutoff for them and the slab. Atoms count as bonded within 1.22 times the sum of their covalent radii plus 0.1 Å, and hollows of different stacking aren't told apart.", "search": "The learned potential PET-MAD began 18 scans and 40 guesses with the bonds half made, and refined the lowest, which it also tried at 24 other places. Another learned potential climbed from 32 copies of the lowest tops. DFT tried 3 of the lowest paths, and a lower one may exist. Moves between sites and conformers are taken to be faster than the step. One calculator jumped between all these structures, which is the likely cause of any warning on its trajectory's energy.", "known_errors": ["Against 15 barriers of small molecules on Ru, Rh, Ir and NiAl, derived from measurements (three are those of functionals that match molecular beams, one of them RPBE), the mean absolute error was 0.41 eV (46% of the mean size) in rev-vdW-DF2, 0.50 (55%) in r²SCAN+rVV10, 0.35 (39%) in optB88-vdW and 0.16 (18%) in RPBE. On average rev-vdW-DF2 put the 7 from the gas 0.56 eV (77%) too low, the 5 splittings on the surface 0.29 eV (31%) too low and the 3 recombinations 0.28 eV (22%) too high. In rev-vdW-DF2, 29 differences between them of over 0.2 eV (0.87 on average) were 58% off, and 86% had the right sign. So rev-vdW-DF2 missed our pass mark (0.2 eV and 25%, with differences under 50% off and 85% right in sign). RPBE met it. Trends between faces are barely tested. No measured case had a halogen, a precursor or a large ligand, or was on Mo or a silicide.", "A random 162 steps were searched again on PET-MAD alone, about three times as hard and from another seed. In rev-vdW-DF2 its top was over 0.1 eV lower (about 14% of a typical barrier) in 24, and that much higher in 11. Only 10 of the lower ones were converged saddles that lead to the products, and those were at most 0.5 eV lower.", "As a test of the program alone, VASP made r²SCAN+rVV10 single points on the same structures for 1099 steps of smaller fragments without spin. Its barriers differed from our DFT code's by a mean 0.004 eV (0.6% of their mean size), and by at most 0.03."], "outcome": "The top is a saddle that was converged on DFT's forces, with a negative curvature along its mode. DFT relaxations from its two sides gave the structures before and after it. Those could stop at 0.05 eV/Å, so either may be a shelf and no true minimum.", "top_above_the_reactants_eV": {"rev-vdW-DF2": 1.05, "r²SCAN+rVV10": 1.06, "optB88-vdW": 0.94, "RPBE": 1.02, "range": "0.12 eV, 12% of their mean size (0.12 eV without RPBE)"}, "top_above_the_free_molecule_eV": {"rev-vdW-DF2": -0.64, "r²SCAN+rVV10": -0.7, "optB88-vdW": -0.67, "RPBE": 0.25, "range": "0.95 eV, 168% of their mean size (0.06 eV without RPBE)", "signs": "differ, but only by RPBE's"}, "reaction_energy_eV": {"rev-vdW-DF2": -1.02, "r²SCAN+rVV10": -1.16, "optB88-vdW": -1.09, "RPBE": -0.95, "range": "0.21 eV, 20% of their mean size (0.14 eV without RPBE)", "signs": "agree"}, "rates": {"about": "By transition-state theory, at kT/h over the highest in free energy of the top and the two sides, with no tunnelling, diffusion or count of equivalent paths. Where two fragments meet, a constant is per site, and is to be multiplied by both coverages. The adsorbate's atoms vibrate harmonically on a rigid slab, with imaginary modes and those under 50 cm⁻¹ raised to that, which understates the entropy of what is loosely bound.", "°C": [200, 300, 400], "forward": {"rev-vdW-DF2_zero_point_change_to_the_top_eV": -0.11, "rev-vdW-DF2_prefactor_over_the_top_at_300_°C_per_s": "2.5e+13", "log10_rate_constant_per_s": {"rev-vdW-DF2": [3.3, 5.1, 6.4], "r²SCAN+rVV10": [3.1, 5.0, 6.4], "optB88-vdW": [4.5, 6.1, 7.3], "RPBE": [3.6, 5.4, 6.7], "range": [1.4, 1.1, 0.9], "range_without_RPBE": [1.4, 1.1, 0.9]}}, "backward": {"rev-vdW-DF2_zero_point_change_to_the_top_eV": 0.0, "rev-vdW-DF2_prefactor_over_the_top_at_300_°C_per_s": "1.4e+13", "log10_rate_constant_per_s": {"rev-vdW-DF2": [-9.0, -5.1, -2.4], "r²SCAN+rVV10": [-10.5, -6.4, -3.4], "optB88-vdW": [-8.5, -4.7, -2.0], "RPBE": [-7.8, -4.1, -1.5], "range": [2.7, 2.3, 1.9], "range_without_RPBE": [2.0, 1.7, 1.4]}}, "from_the_gas": {"about": "Of an ideal gas that is trapped at every collision, and then either leaves or takes this step, on 15 sites a nm².", "collisions_per_site_and_s_at_10_Pa": [15000.0, 14000.0, 13000.0], "log10_chance_per_collision": {"rev-vdW-DF2": [0.0, 0.0, -0.1], "r²SCAN+rVV10": [0.0, 0.0, 0.0], "optB88-vdW": [0.0, 0.0, 0.0], "RPBE": [-6.7, -6.2, -5.8], "range": [6.7, 6.2, 5.8], "range_without_RPBE": [0.0, 0.0, 0.1]}}}, "in_rev-vdW-DF2": {"apart": {"CH2NH*": "C to 2 Ti; H to 1 Ti; N to 1 Si and 1 Ti", "CH2*": "C to 1 Si and 2 Ti", "NH*": "N to 1 Si and 2 Ti"}, "along_the_path": {"before": {"eV_against_the_top_on_the_structures_mesh": -0.85, "parting_C1–N4_Å": 1.46, "bonded": "C to 1 Ti; N to 1 Si and 2 Ti"}, "top": {"eV_against_the_top_on_the_structures_mesh": 0.0, "parting_C1–N4_Å": 2.14, "bonded": "C to 1 Ti; N to 1 Si and 2 Ti"}, "after": {"eV_against_the_top_on_the_structures_mesh": -1.79, "parting_C1–N4_Å": 3.41, "bonded": "C to 1 Si and 2 Ti; N to 1 Si and 2 Ti"}}, "at_the_top": {"bonds_to_the_slab_Å": {"C1–Ti(s)": [2.0], "N4–Si(s)": [1.81], "N4–Ti(s)": [2.13, 2.21]}, "own_bonds_Å": {"C1–H2": 1.1, "C1–H3": 1.1, "N4–H5": 1.02}, "bader_charge_e": -1.41, "bader_charges_e": {"C1": -0.35, "H2": 0.04, "H3": 0.04, "N4": -1.53, "H5": 0.39}, "work_function_eV": {"clean": 4.59, "with_it": 4.12}, "d_band_centre_of_the_bonded_atoms_when_clean_eV": 1.05, "largest_move_of_a_slab_atom_Å": 0.22, "wavenumbers_cm-1": "350i 117 259 377 396 512 539 657 681 811 939 1285 2952 3045 3407", "structure_Å": "C1 0.00 0.00 1.72; H2 0.09 0.87 2.39; H3 0.03 -0.95 2.28; N4 1.95 -0.05 0.84; H5 2.26 -0.21 1.80; Ti(s) 0.04 0.04 -0.28; Ti(s) 2.81 -1.16 -0.76; Si(s) 2.22 1.55 0.04"}}, "notes": ["No barrier was sought between the gas and its adsorbed state."], "run_times": ["a search for a fragment's poses with the learned potential PET-MAD (69 atoms): 153 s on 16 vCPUs (Intel Xeon).", "a search for a step's saddles with the learned potential PET-MAD (69 atoms): 610 s on 16 vCPUs (Intel Xeon).", "rev-vdW-DF2 search for a saddle and its ends in our DFT code, with the learned potential PET-MAD choosing the steps (69 atoms): 976 s on 16 vCPUs (Intel Xeon).", "rev-vdW-DF2 relaxation of a slab in our DFT code (64 atoms): 52 s on 16 vCPUs (Intel Xeon).", "rev-vdW-DF2 single point on a slab in our DFT code, with a search for lower electronic states, 3 runs (64 to 69 atoms): 60 to 227 s each on 16 vCPUs (AMD EPYC, Intel Xeon).", "r²SCAN+rVV10 single point on a slab in our DFT code, with a search for lower electronic states, 2 runs (64 to 69 atoms): 151 to 346 s each on 16 vCPUs (AMD EPYC, Intel Xeon).", "optB88-vdW single point on a slab in our DFT code, with a search for lower electronic states, 2 runs (64 to 69 atoms): 37 to 72 s each on 16 vCPUs (AMD EPYC, Intel Xeon).", "RPBE single point on a slab in our DFT code, with a search for lower electronic states, 2 runs (64 to 69 atoms): 26 to 32 s each on 16 vCPUs (AMD EPYC, Intel Xeon).", "searches for saddles and their ends with a learned potential, and not DFT (69 atoms): 12 s on one shared H100.", "rev-vdW-DF2 force constants of an adsorbate by finite differences in our DFT code (69 atoms): 391 s on 16 vCPUs (Intel Xeon)."]}